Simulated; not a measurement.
{"fragment": "CHCHCHC", "formula": "C4H3", "face": "Rh(100)", "about": "Part of a network of reactions for the thermal atomic layer deposition of Rh on itself. The slab was cut from the crystal at rev-vdW-DF2's lattice (a = 3.811 Å), and is 7.6 Å thick, with its lowest 60% of atoms held. In rev-vdW-DF2 its surface energy is 14% above that of the lowest face that was tried, (111). In rev-vdW-DF2's tests of this slab with Cl, CO and an adatom, a finer k-mesh than the energies' moved an energy of adsorption by up to 0.01 eV (0.6%), a wider cell (where the site was the same) by 0.007 eV (0.4%), and more held layers by 0.02 eV (1.1%), where the percentages are of those energies' mean size.", "method": "Plane-wave PAW DFT. rev-vdW-DF2 made the structures and vibrations, from starts that learned potentials proposed, and r²SCAN+rVV10, optB88-vdW and RPBE are single points on those structures. optB88-vdW is close kin to rev-vdW-DF2, so their agreement shows little, and RPBE has no dispersion, so it binds large fragments too weakly. A star marks what is adsorbed. Each fragment is alone in its cell on a clean face, where a film that grows is crowded and rough. Energies are electronic, with no zero-point energy unless they say so. The slab is Rh80, with its lowest 48 atoms held, in a cell of 1.16 nm² by 25 Å, with a dipole correction. Its k-mesh is 2×2 shifted for structures and 3×3 for energies, which are extrapolated from a Gaussian smearing of 0.2 eV. Each energy had a search for lower electronic states. rev-vdW-DF2's also tested for a magnet, and the other methods have spin only where it found one. Free molecules and solids were relaxed in rev-vdW-DF2 too, in cells and meshes of their own, and each method has one cutoff for them and the slab. Atoms count as bonded within 1.22 times the sum of their covalent radii plus 0.1 Å, and hollows of different stacking aren't told apart. Wavenumbers are with the slab held still, so by the reduced mass the stretch of a bond to one of its atoms is too low, by up to about half where that atom is much the lighter.", "search": "The learned potential PET-MAD relaxed 112 starts, which were made by docking it at random sites. It then tried 64 changes to the lowest. Another learned potential relaxed 144 more starts. DFT relaxed 4 of the proposed structures.", "known_errors": ["Against 9 binding energies of H, O and small molecules on Ru, Rh and Ir, derived from measurements, the mean absolute error was 0.33 eV (29% of the mean size) in rev-vdW-DF2, 0.49 (43%) in r²SCAN+rVV10, 0.33 (29%) in optB88-vdW and 0.29 (25%) in RPBE. In rev-vdW-DF2, all of them were too strong. RPBE's error is mostly that of NH₃ and two alkanes, which it binds too weakly or not at all. In rev-vdW-DF2, 7 differences between them of over 0.2 eV (0.61 on average) were 25% off, and 100% had the right sign. So rev-vdW-DF2 missed our pass mark (0.2 eV and 25%, with differences under 50% off and 85% right in sign). Trends between faces are barely tested. No measured case had a halogen, a precursor or a large ligand, or was on Mo or a compound.", "A random 75 early fragments were searched again, about three times as hard and from another seed. In rev-vdW-DF2 that found a state over 0.1 eV lower (3% of a mean formation energy) in 6 of them, by at most 0.8 eV. The larger ones among them had had about 50 to 65 starts on PET-MAD, where later ones have 112."], "first_starts_that_became_something_else_on_PET-MAD": {"CHCCHC* + H*": 5, "CCHCHC* + H*": 2, "CHCHCCH*": 1}, "formation_energy_eV": {"reaction": "4 CH4(g) → CHCHCHC* + 6.5 H2(g)", "rev-vdW-DF2": 3.4, "r²SCAN+rVV10": 3.7, "optB88-vdW": 3.56, "RPBE": 4.92, "range": "1.52 eV, 39% of their mean size (0.30 eV without RPBE)", "signs": "agree"}, "in_rev-vdW-DF2": {"bonded": "C to 4 Rh; C to 1 Rh (×2); C to 2 Rh", "bonds_to_the_slab_Å": {"C1–Rh(s)": [2.08, 2.12, 2.14, 2.16], "C2–Rh(s)": [2.14], "C4–Rh(s)": [2.26], "C6–Rh(s)": [2.02, 2.05]}, "own_bonds_Å": {"C1–C2": 1.45, "C2–H3": 1.09, "C2–C4": 1.44, "C4–H5": 1.1, "C4–C6": 1.47, "C6–H7": 1.11}, "bader_charge_e": -0.57, "bader_charges_e": {"C1": -0.4, "C2": -0.06, "H3": 0.07, "C4": -0.08, "H5": 0.06, "C6": -0.22, "H7": 0.06}, "work_function_eV": {"clean": 5.37, "with_it": 4.89}, "d_band_centre_of_the_bonded_atoms_when_clean_eV": -1.69, "largest_move_of_a_slab_atom_Å": 0.17, "wavenumbers_cm-1": "198 221 288 327 399 417 462 512 602 686 797 861 955 1028 1072 1108 1276 1299 2886 3013 3052", "poses_and_their_eV_above_it_on_the_structures_mesh": [["C to 4 Rh; C to 1 Rh (×2); C to 2 Rh", 0.0], ["C to 4 Rh; C to 1 Rh (×2); C to 2 Rh", 0.3]], "structure_Å": "C1 0.00 0.00 1.01; C2 -0.69 -0.72 2.06; H3 -1.40 -0.25 2.74; C4 -0.46 -2.14 2.06; H5 -1.06 -2.77 2.73; C6 0.85 -2.61 1.57; H7 1.60 -2.81 2.36; Rh(s) 1.37 -1.33 0.09; Rh(s) 1.31 1.32 0.08; Rh(s) -1.42 -1.39 0.16; Rh(s) -1.35 1.34 0.05; Rh(s) 1.27 -3.98 0.11"}, "run_times": ["a search for a fragment's poses with the learned potential PET-MAD (87 atoms): 563 s on 16 vCPUs (Intel Xeon).", "relaxations with a learned potential, and not DFT (87 atoms): 29 s on one shared H100.", "rev-vdW-DF2 relaxation of a slab, 5 runs (80 to 87 atoms): 67 to 728 s each on 16 vCPUs (AMD EPYC, Intel Xeon).", "rev-vdW-DF2 single point on a slab, with a search for lower electronic states, 3 runs (80 to 87 atoms): 36 to 1,093 s each on 16 vCPUs (AMD EPYC, Intel Xeon).", "r²SCAN+rVV10 single point on a slab, with a search for lower electronic states, 2 runs (80 to 87 atoms): 157 to 179 s each on 16 vCPUs (AMD EPYC).", "optB88-vdW single point on a slab, with a search for lower electronic states, 2 runs (80 to 87 atoms): 66 to 129 s each on 16 vCPUs (AMD EPYC, Intel Xeon).", "RPBE single point on a slab, with a search for lower electronic states, 2 runs (80 to 87 atoms): 153 to 161 s each on 16 vCPUs (Intel Xeon).", "rev-vdW-DF2 force constants of an adsorbate by finite differences in the DFT code, 2 runs (87 atoms): 319 to 1,505 s each on 16 vCPUs (AMD EPYC, Intel Xeon)."]}